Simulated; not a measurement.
{"formula": "Ba2MnI6", "space_group": "P2_1/c", "property": "electric field gradients and quadrupole couplings", "method": {"name": "r²SCAN+U+rVV10 (U = 1.7 eV on Mn)", "program": "dft", "known_error": "In our tests on 74 crystals, none a known magnet or with a U, 83 quadrupole couplings lay typically 10% from the measured ones, but small ones can be far off, and in four salts with nearly degenerate d orbitals Fe's Mössbauer splittings were mostly 1.6 to 3 times too large."}, "notes": ["The gradients are for atoms at rest. Vzz is the tensor's principal value of largest size. A coupling is the size of eQVzz/h, for the isotope's tabulated quadrupole moment Q (Stone, IAEA, INDC(NDS)-0833, 2021). A site's number counts its element's sites in the structure's order.", "Spin–orbit coupling is left out, which can move the gradients at and beside I. In our tests it moved some heavy elements' by next to nothing, and Bi's in Bi₂Se₃ by over half.", "The gradients are those of the magnetic state, whose order, uneven filling of the orbitals or slight distortion can give a site a gradient or an asymmetry that the structure's symmetry forbids. Where it makes a site's atoms differ, the largest is given. An NQR line leaves out the hyperfine field of that order, which would split it.", "The remaining notes are on the crystal's structure and ground state.", "In our tests on five chlorides and bromides, the gap in r²SCAN with a U was up to 1.5 eV too narrow.", "With spin–orbit coupling a gap in r²SCAN+U+rVV10 is usually too narrow, so it needn't be nearer the real one than the gap without.", "r²SCAN+U+rVV10 can choose the wrong magnetic order, or give one to a crystal that really has none."], "caution": "Some of these results are doubtful; see the notes after them.", "values": {"sites": {"Ba": {"Vzz_1e21_V_per_m2": -3.54, "asymmetry": 0.67, "isotope": "137Ba", "quadrupole_coupling_size_MHz": 20.2, "highest_NQR_line_MHz": 10.8}, "Mn": {"Vzz_1e21_V_per_m2": -2.12, "asymmetry": 0.95, "isotope": "55Mn", "quadrupole_coupling_size_MHz": 16.9, "highest_NQR_line_MHz": 4.52}, "I1": {"Vzz_1e21_V_per_m2": 12.9, "asymmetry": 0.69, "Vzz_axis": "at 17° to its shortest bond (to Mn)", "isotope": "127I", "quadrupole_coupling_size_MHz": 214, "highest_NQR_line_MHz": 59.6}, "I2": {"Vzz_1e21_V_per_m2": -17.7, "asymmetry": 0.68, "Vzz_axis": "at 75° to its shortest bond (to Mn)", "isotope": "127I", "quadrupole_coupling_size_MHz": 295, "highest_NQR_line_MHz": 82.4}, "I3": {"Vzz_1e21_V_per_m2": 8.72, "asymmetry": 0.75, "Vzz_axis": "towards a neighbouring Mn", "isotope": "127I", "quadrupole_coupling_size_MHz": 145, "highest_NQR_line_MHz": 40.0}}}, "structure": {"cell": {"a": 7.507, "b": 8.805, "c": 13.117, "beta": 124.05}, "sites": [["Ba", "4e", 0.29, 0.1099, 0.7448], ["Mn", "2a", 0, 0, 0], ["I", "4e", 0.1512, 0.019, 0.2542], ["I", "4e", 0.2126, 0.6971, 0.0503], ["I", "4e", 0.3781, 0.1701, 0.0506]], "relaxed_in": "r²SCAN+U+rVV10 (U = 1.7 eV on Mn)", "starting_structure": "a calculated one from the Alexandria database"}, "ground_state": {"method": "r²SCAN+U+rVV10", "program": "dft", "energy_above_hull_meV_per_atom": 3, "magnetic_order": "antiferromagnetic"}, "notes_on_the_results": {"notes": ["By Löwdin's projections, I1's p orbital along the axis of Vzz holds 1.78 electrons, and the two across it 1.83 each on average; I2's p orbital along the axis of Vzz holds 1.88 electrons, and the two across it 1.78 each on average; I3's p orbital along the axis of Vzz holds 1.80 electrons, and the two across it 1.81 each on average. These counts move charge from anions to cations, so they compare only between sites with like neighbours, and to about 0.03 electron. In our tests an imbalance of under 0.2 electron followed the gradient poorly.", "Where the asymmetry is near 1, Vzz's sign and axis say little.", "The remaining notes are on the crystal's structure and ground state.", "The spins lie 7.5 Å or more apart and hardly couple, so they would be paramagnetic at all but the lowest temperatures.", "The ground state's band edges weren't searched for again with spin–orbit coupling, so its gap with that may be too wide."]}, "run_times": {"this_property": ["r²SCAN+U+rVV10 single point with electric field gradients (18 atoms, 60 k-points, spin-polarised): 51 s on 16 vCPUs (AMD EPYC).", "r²SCAN+U+rVV10 single point (18 atoms, 60 k-points, spin-polarised): 2.5 min on 16 vCPUs (Intel Xeon).", "Together these used 54 vCPU-minutes."]}}